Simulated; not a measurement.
{"formula": "La3Ru8B6", "space_group": "Fmmm", "property": "relaxed structure and formation energy", "method": {"name": "r²SCAN", "program": "dft", "known_error": "On alloys and other crystals with few anions or none in our tests, it missed measured formation enthalpies by 0.05 eV per atom and volumes by 1.5% on average. Its competing phases and elements may have used one too. Put on one zero, their energies agreed within 0.13 meV per atom in nine of ten, but about one magnetic run in fifty ended in another state."}, "notes": ["A learned potential took the relaxation's first steps, and DFT finished it. No distortion of lower symmetry was looked for, except any that an order of spins or orbitals brings, so the crystal may be unstable against one.", "The hull is built from a list of measured and predicted phases of these elements, in the same method. Most of those were relaxed by a learned potential and then loosely by DFT, which in a few left the potential's cell as it was.", "In our tests the cohesive energies of 22 transition metals missed by 0.4 eV per atom on average, and a compound carries its elements' errors in proportion.", "The states at the Fermi level are averaged over about 0.1 eV.", "A label such as La1 counts that element's sites, in the structure's order.", "The formation energy is relative to double hcp La, hcp Ru and α-rhombohedral B.", "Our list of phases has no other structure of this formula, so none was compared."], "structure": {"cell": {"a": 5.56, "b": 9.779, "c": 17.546}, "sites": [["La", "4a", 0, 0, 0], ["La", "8i", 0, 0, 0.181], ["Ru", "8f", 0.25, 0.25, 0.25], ["Ru", "8i", 0, 0, 0.4135], ["Ru", "16j", 0.25, 0.25, 0.0859], ["B", "8h", 0, 0.3302, 0], ["B", "16m", 0, 0.1647, 0.329]], "relaxed_in": "r²SCAN", "before_relaxation": {"source": "a calculated one from the Materials Project", "space_group": "Fmmm", "cell": {"a": 5.56, "b": 9.791, "c": 17.547}, "sites": [["La", "4a", 0, 0, 0], ["La", "8i", 0, 0, 0.181], ["Ru", "8f", 0.25, 0.25, 0.25], ["Ru", "8i", 0, 0, 0.4133], ["Ru", "16j", 0.25, 0.25, 0.086], ["B", "8h", 0, 0.3305, 0], ["B", "16m", 0, 0.164, 0.3288]]}}, "values": {"formation_energy_eV_per_atom": -0.482, "energy_above_hull_meV_per_atom": 42, "cohesive_energy_eV_per_atom": 6.32, "band_gap_eV": 0.0, "states_at_fermi_level_per_eV_per_atom": 0.7, "unenhanced_sommerfeld_coefficient_mJ_per_K2_per_mol_of_atoms": 1.65, "density_g_per_cm3": 8.98, "volume_Å3_per_atom": 14.03, "magnetic_order": "none", "dimensions_of_bonding": 3, "is_polar": false, "nearest_neighbours_Å": {"Ru–B": 2.13, "La–B": 3.06, "La–Ru": 3.06}, "neighbours": {"La1": "12 Ru (4 at 3.17 and 8 at 3.19 Å), 2 La at 3.18 Å and 6 B (2 at 3.23 and 4 at 3.24 Å)", "La2": "8 B (2 at 3.06, 4 at 3.22 and 2 at 3.28 Å), 10 Ru (4 at 3.06, 2 at 3.24 and 4 at 3.27 Å) and 3 La (1 at 3.18 and 2 at 3.69 Å)", "Ru1": "4 B at 2.13 Å, 4 Ru (2 at 2.78 and 2 at 2.88 Å) and 4 La at 3.06 Å", "Ru2": "4 B (2 at 2.19 and 2 at 2.25 Å), 5 Ru (4 at 2.81 and 1 at 3.03 Å) and 4 La (2 at 3.17 and 2 at 3.24 Å)", "Ru3": "4 B at 2.20 Å, 6 Ru at 2.78 to 3.02 Å and 4 La (2 at 3.19 and 2 at 3.27 Å)", "B1": "6 Ru (4 at 2.20 and 2 at 2.25 Å) and 3 La (1 at 3.23 and 2 at 3.24 Å)", "B2": "5 Ru (2 at 2.13, 1 at 2.19 and 2 at 2.20 Å) and 4 La (1 at 3.06, 2 at 3.22 and 1 at 3.28 Å)"}, "lowest_mixture_of_other_formulas": [{"formula": "LaRu2B2", "space_group": "Fddd", "share_of_atoms": 0.882, "formation_energy_eV_per_atom": -0.593, "structure_is_by_analogy": true}, {"formula": "Ru", "share_of_atoms": 0.118}], "energy_above_that_mixture_meV_per_atom": 42}, "measured": ["The measured Debye temperature is 307 K, from the low-temperature heat capacity, on a polycrystal (Lei and Hosono, arXiv:1309.5776, 2013).", "The measured electron–phonon coupling is 0.56, by McMillan's formula from the critical temperature, on a polycrystal (Lei and Hosono, arXiv:1309.5776, 2013).", "The measured superconducting critical temperature is 3.15 K, by magnetic susceptibility, on a polycrystal (Lei and Hosono, arXiv:1309.5776, 2013).", "The measured Sommerfeld coefficient is 48.9 mJ/K² per mole of formula units, from 1.92 to 10 K, from the heat capacity, on a polycrystal (Lei and Hosono, arXiv:1309.5776, 2013).", "Measured: Sommerfeld coefficient 2.88 mJ/(K² mol of atoms) (from 1.92 to 10 K, from the heat capacity, on a polycrystal)."], "notes_on_the_results": {"notes": ["The relaxed crystal is itself among the listed phases, one from the Materials Project, and the Materials Project or the COD lists a sample in its space group.", "No lower state came from starting with parallel or opposed spins. The first, coarse run had moments, which died in the relaxation."]}, "run_times": {"relaxation_and_ground_state": ["r²SCAN single point, 2 runs (17 atoms): 24 s (48 k-points, spin-polarised) and 27 s (160 k-points, light settings) on 4 vCPUs (AMD EPYC).", "r²SCAN single point, 10 runs (17 atoms): from 9 s (375 k-points) to 27 s (160 k-points, spin-polarised, light settings) on 16 vCPUs (AMD EPYC), summing to 3.2 min.", "r²SCAN relaxation, 2 runs (17 atoms, 192 k-points, spin-polarised, 7 steps): 40 to 58 s each on 16 vCPUs (AMD EPYC).", "r²SCAN single point with band energies (17 atoms, 192 k-points, bands at 200 k-points): 20 s on 16 vCPUs (AMD EPYC).", "Together these used 87 vCPU-minutes."]}}